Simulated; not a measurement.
{"material": "amorphous Zn₀.₇Ti₀.₃O₁.₃ on GaN", "family": "amorphous insulators on GaN and silicon carbide", "design": {"channel": "GaN", "host": "Zn", "guest": "Ti", "share": 0.3, "nitrogen": 0}, "what": "one periodic stack of amorphous Zn₀.₇Ti₀.₃O₁.₃ and GaN(0001), with two interfaces", "formula": "Ga120Ti17Zn40H18N120O83", "method": "Quenched from the melt with the learned potential PET-MAD, and partly relaxed in r²SCAN with the channel's inner planes held. The barriers use this stack's line-up, HSE06 edges for the channel, and dielectric-dependent PBE0 edges for the vibrating glass. The channel is two mirrored halves, whose backs are capped with hydrogen and face each other across a gap.", "check_against_measurements": {"summary": "Barriers for holes were compared with 18 photoemission values from three groups, mostly of simple oxides on GaN. A change of insulator within one group's values was 0.63 eV off, against 1.03 eV for predicting no change, but among the metal oxides alone it was hardly better than predicting no change. Barriers for electrons failed the same check (1.6 eV off, no better than no change), and oxynitrides, the interface's own dipole and the other properties are unchecked.", "properties": {"barrier for holes": {"bar": "missed, with an error in a change of 0.63 eV, where 0.5 was allowed and predicting no change gives 1.03", "least_change_taken_as_resolved": "0.65 eV"}}, "failed": {"barrier for electrons": "an error in a change of 1.63 eV, against a bar of 0.50 and 1.60 for predicting no change"}}, "known_limit": "Against 12 measured cases on GaN and SiC, ten of this method's conduction edges were within about 0.8 eV, as often high as low. MgO's was about 3 eV too low, and that of an oxide of Al and Ti 1.5 eV too high. So a change in the barrier for electrons between insulators was no better than predicting none.", "caveats": ["By our own rule, a cell is partly crystallised if its cations' strongest Bragg peak is over half a perfect crystal's. Glassy ones have 0.15 to 0.4 of it, and some lie between.", "The hybrid's gaps of these glasses can miss those of real films by about 2 eV either way. Silica's is 9.9 eV against a measured 8.9 (Afanas'ev and Stesmans, 2000), and MgO's barriers on GaN are 2.3 eV for holes and 0.1 for electrons, against a measured 1.2 and 2.8 (Supardan and colleagues, 2019)."], "against_photoemission": "This very pair wasn't compared. In the check's ZnO on GaN, the barrier for holes is 0.71 eV below one group's measured value. This design may miss by another amount.", "quench_ps": 13.8, "partly_crystallised": false, "strongest_bragg_peak_of_the_cations": 0.438, "barriers_ev": {"electrons": 0.299, "holes": 0.975}, "r2scan_gap_at_one_k_point_ev": 2.343, "largest_force_left_ev_angstrom": 0.223, "structure_from_learned_potential": {"lattice_angstrom": [[9.567, 5.524, 0.0], [-9.567, 5.524, 0.0], [0.0, 0.0, 47.457]], "sites_fractional": [["Ga", 0.9961, 0.4994, 0.59], ["Ga", 0.1667, 0.8367, 0.5915], ["Ga", 0.9994, 0.0035, 0.5904], ["Ga", 0.162, 0.3328, 0.5901], ["Ga", 0.3307, 0.6683, 0.5918], ["Ga", 0.3322, 0.1676, 0.5934], ["Ga", 0.4974, 0.5003, 0.5917], ["Ga", 0.6647, 0.8333, 0.5919], ["Ga", 0.501, 0.0007, 0.5912], ["Ga", 0.6636, 0.332, 0.5908], ["Ga", 0.8309, 0.6671, 0.5891], ["Ga", 0.8304, 0.1632, 0.5897], ["N", 0.1648, 0.6682, 0.5779], ["N", 0.3347, 0.0032, 0.5785], ["N", 0.1683, 0.1682, 0.5778], ["N", 0.3311, 0.5012, 0.5783], ["N", 0.4986, 0.833, 0.5781], ["N", 0.4967, 0.3332, 0.5784], ["N", 0.6623, 0.6668, 0.5776], ["N", 0.8302, 0.997, 0.577], ["N", 0.6651, 0.1668, 0.5773], ["N", 0.829, 0.4987, 0.5769], ["N", 0.9999, 0.8358, 0.5776], ["N", 0.9956, 0.3319, 0.577], ["Ga", 0.1668, 0.6672, 0.5367], ["Ga", 0.3337, 0.0009, 0.5371], ["Ga", 0.1676, 0.1668, 0.5367], ["Ga", 0.3334, 0.5005, 0.5369], ["Ga", 0.5, 0.8332, 0.5368], ["Ga", 0.4992, 0.3331, 0.537], ["Ga", 0.6656, 0.6668, 0.5365], ["Ga", 0.8328, 0.9991, 0.5362], ["Ga", 0.6663, 0.1667, 0.5364], ["Ga", 0.8326, 0.4995, 0.5361], ["Ga", 0.0005, 0.8339, 0.5365], ["Ga", 0.9995, 0.3331, 0.5361], ["N", 0.0, 0.5, 0.523], ["N", 0.1667, 0.8333, 0.523], ["N", 0.0, 0.0, 0.523], ["N", 0.1667, 0.3333, 0.523], ["N", 0.3333, 0.6667, 0.523], ["N", 0.3333, 0.1667, 0.523], ["N", 0.5, 0.5, 0.523], ["N", 0.6667, 0.8333, 0.523], ["N", 0.5, 0.0, 0.523], ["N", 0.6667, 0.3333, 0.523], ["N", 0.8333, 0.6667, 0.523], ["N", 0.8333, 0.1667, 0.523], ["Ga", 0.0, 0.5, 0.4818], ["Ga", 0.1667, 0.8333, 0.4818], ["Ga", 0.0, 0.0, 0.4818], ["Ga", 0.1667, 0.3333, 0.4818], ["Ga", 0.3333, 0.6667, 0.4818], ["Ga", 0.3333, 0.1667, 0.4818], ["Ga", 0.5, 0.5, 0.4818], ["Ga", 0.6667, 0.8333, 0.4818], ["Ga", 0.5, 0.0, 0.4818], ["Ga", 0.6667, 0.3333, 0.4818], ["Ga", 0.8333, 0.6667, 0.4818], ["Ga", 0.8333, 0.1667, 0.4818], ["N", 0.1667, 0.6667, 0.4683], ["N", 0.3333, 1.0, 0.4683], ["N", 0.1667, 0.1667, 0.4683], ["N", 0.3333, 0.5, 0.4683], ["N", 0.5, 0.8333, 0.4683], ["N", 0.5, 0.3333, 0.4683], ["N", 0.6667, 0.6667, 0.4683], ["N", 0.8333, 1.0, 0.4683], ["N", 0.6667, 0.1667, 0.4683], ["N", 0.8333, 0.5, 0.4683], ["N", 0.0, 0.8333, 0.4683], ["N", 1.0, 0.3333, 0.4683], ["Ga", 0.1667, 0.6667, 0.427], ["Ga", 0.3333, 1.0, 0.427], ["Ga", 0.1667, 0.1667, 0.427], ["Ga", 0.3333, 0.5, 0.427], ["Ga", 0.5, 0.8333, 0.427], ["Ga", 0.5, 0.3333, 0.427], ["Ga", 0.6667, 0.6667, 0.427], ["Ga", 0.8333, 1.0, 0.427], ["Ga", 0.6667, 0.1667, 0.427], ["Ga", 0.8333, 0.5, 0.427], ["Ga", 0.0, 0.8333, 0.427], ["Ga", 1.0, 0.3333, 0.427], ["N", 0.0, 0.5, 0.4136], ["N", 0.1667, 0.8333, 0.4136], ["N", 0.0, 0.0, 0.4136], ["N", 0.1667, 0.3333, 0.4136], ["N", 0.3333, 0.6667, 0.4136], ["N", 0.3333, 0.1667, 0.4136], ["N", 0.5, 0.5, 0.4136], ["N", 0.6667, 0.8333, 0.4136], ["N", 0.5, 0.0, 0.4136], ["N", 0.6667, 0.3333, 0.4136], ["N", 0.8333, 0.6667, 0.4136], ["N", 0.8333, 0.1667, 0.4136], ["Ga", 0.0, 0.5, 0.3723], ["Ga", 0.1667, 0.8333, 0.3723], ["Ga", 0.0, 0.0, 0.3723], ["Ga", 0.1667, 0.3333, 0.3723], ["Ga", 0.3333, 0.6667, 0.3723], ["Ga", 0.3333, 0.1667, 0.3723], ["Ga", 0.5, 0.5, 0.3723], ["Ga", 0.6667, 0.8333, 0.3723], ["Ga", 0.5, 0.0, 0.3723], ["Ga", 0.6667, 0.3333, 0.3723], ["Ga", 0.8333, 0.6667, 0.3723], ["Ga", 0.8333, 0.1667, 0.3723], ["N", 0.1667, 0.6667, 0.3588], ["N", 0.3333, 1.0, 0.3588], ["N", 0.1667, 0.1667, 0.3588], ["N", 0.3333, 0.5, 0.3588], ["N", 0.5, 0.8333, 0.3588], ["N", 0.5, 0.3333, 0.3588], ["N", 0.6667, 0.6667, 0.3588], ["N", 0.8333, 1.0, 0.3588], ["N", 0.6667, 0.1667, 0.3588], ["N", 0.8333, 0.5, 0.3588], ["N", 0.0, 0.8333, 0.3588], ["N", 1.0, 0.3333, 0.3588], ["H", 0.3333, 1.0, 0.3373], ["H", 0.1667, 0.1667, 0.3373], ["H", 0.3333, 0.5, 0.3373], ["H", 0.5, 0.8333, 0.3373], ["H", 0.6667, 0.6667, 0.3373], ["H", 0.6667, 0.1667, 0.3373], ["H", 0.8333, 0.5, 0.3373], ["H", 0.0, 0.8333, 0.3373], ["H", 1.0, 0.3333, 0.3373], ["Ga", 0.0008, 0.5016, 0.9986], ["Ga", 0.1692, 0.8348, 1.0], ["Ga", 0.003, 0.0034, 0.0003], ["Ga", 0.1706, 0.3353, 0.0002], ["Ga", 0.3339, 0.6658, 0.0002], ["Ga", 0.3308, 0.1624, 0.9999], ["Ga", 0.4997, 0.5022, 0.0002], ["Ga", 0.6697, 0.8335, 0.9993], ["Ga", 0.5013, 0.9993, 0.0006], ["Ga", 0.6672, 0.3344, 0.0006], ["Ga", 0.8326, 0.6624, 0.0006], ["Ga", 0.839, 0.1676, 0.9999], ["N", 0.1678, 0.6679, 0.0134], ["N", 0.3357, 0.0, 0.0138], ["N", 0.1679, 0.1682, 0.0141], ["N", 0.3344, 0.5008, 0.0141], ["N", 0.5025, 0.8332, 0.0132], ["N", 0.4982, 0.3322, 0.0128], ["N", 0.6673, 0.6659, 0.0138], ["N", 0.8348, 0.0004, 0.0135], ["N", 0.6699, 0.1673, 0.0129], ["N", 0.8342, 0.4977, 0.0139], ["N", 0.0004, 0.8334, 0.013], ["N", 0.0031, 0.3356, 0.0129], ["Ga", 0.1667, 0.6667, 0.0544], ["Ga", 0.3336, 0.0, 0.0548], ["Ga", 0.1668, 0.167, 0.0548], ["Ga", 0.3335, 0.5001, 0.0549], ["Ga", 0.5005, 0.8331, 0.0544], ["Ga", 0.4996, 0.3332, 0.0543], ["Ga", 0.6668, 0.6667, 0.0546], ["Ga", 0.8334, 0.9999, 0.0545], ["Ga", 0.6674, 0.1668, 0.0545], ["Ga", 0.834, 0.4998, 0.0548], ["Ga", 0.0002, 0.8334, 0.0544], ["Ga", 0.0006, 0.334, 0.0542], ["N", 0.0, 0.5, 0.0682], ["N", 0.1667, 0.8333, 0.0682], ["N", 0.0, 0.0, 0.0682], ["N", 0.1667, 0.3333, 0.0682], ["N", 0.3333, 0.6667, 0.0682], ["N", 0.3333, 0.1667, 0.0682], ["N", 0.5, 0.5, 0.0682], ["N", 0.6667, 0.8333, 0.0682], ["N", 0.5, 0.0, 0.0682], ["N", 0.6667, 0.3333, 0.0682], ["N", 0.8333, 0.6667, 0.0682], ["N", 0.8333, 0.1667, 0.0682], ["Ga", 0.0, 0.5, 0.1095], ["Ga", 0.1667, 0.8333, 0.1095], ["Ga", 0.0, 0.0, 0.1095], ["Ga", 0.1667, 0.3333, 0.1095], ["Ga", 0.3333, 0.6667, 0.1095], ["Ga", 0.3333, 0.1667, 0.1095], ["Ga", 0.5, 0.5, 0.1095], ["Ga", 0.6667, 0.8333, 0.1095], ["Ga", 0.5, 0.0, 0.1095], ["Ga", 0.6667, 0.3333, 0.1095], ["Ga", 0.8333, 0.6667, 0.1095], ["Ga", 0.8333, 0.1667, 0.1095], ["N", 0.1667, 0.6667, 0.1229], ["N", 0.3333, 1.0, 0.1229], ["N", 0.1667, 0.1667, 0.1229], ["N", 0.3333, 0.5, 0.1229], ["N", 0.5, 0.8333, 0.1229], ["N", 0.5, 0.3333, 0.1229], ["N", 0.6667, 0.6667, 0.1229], ["N", 0.8333, 1.0, 0.1229], ["N", 0.6667, 0.1667, 0.1229], ["N", 0.8333, 0.5, 0.1229], ["N", 0.0, 0.8333, 0.1229], ["N", 1.0, 0.3333, 0.1229], ["Ga", 0.1667, 0.6667, 0.1642], ["Ga", 0.3333, 1.0, 0.1642], ["Ga", 0.1667, 0.1667, 0.1642], ["Ga", 0.3333, 0.5, 0.1642], ["Ga", 0.5, 0.8333, 0.1642], ["Ga", 0.5, 0.3333, 0.1642], ["Ga", 0.6667, 0.6667, 0.1642], ["Ga", 0.8333, 1.0, 0.1642], ["Ga", 0.6667, 0.1667, 0.1642], ["Ga", 0.8333, 0.5, 0.1642], ["Ga", 0.0, 0.8333, 0.1642], ["Ga", 1.0, 0.3333, 0.1642], ["N", 0.0, 0.5, 0.1777], ["N", 0.1667, 0.8333, 0.1777], ["N", 0.0, 0.0, 0.1777], ["N", 0.1667, 0.3333, 0.1777], ["N", 0.3333, 0.6667, 0.1777], ["N", 0.3333, 0.1667, 0.1777], ["N", 0.5, 0.5, 0.1777], ["N", 0.6667, 0.8333, 0.1777], ["N", 0.5, 0.0, 0.1777], ["N", 0.6667, 0.3333, 0.1777], ["N", 0.8333, 0.6667, 0.1777], ["N", 0.8333, 0.1667, 0.1777], ["Ga", 0.0, 0.5, 0.2189], ["Ga", 0.1667, 0.8333, 0.2189], ["Ga", 0.0, 0.0, 0.2189], ["Ga", 0.1667, 0.3333, 0.2189], ["Ga", 0.3333, 0.6667, 0.2189], ["Ga", 0.3333, 0.1667, 0.2189], ["Ga", 0.5, 0.5, 0.2189], ["Ga", 0.6667, 0.8333, 0.2189], ["Ga", 0.5, 0.0, 0.2189], ["Ga", 0.6667, 0.3333, 0.2189], ["Ga", 0.8333, 0.6667, 0.2189], ["Ga", 0.8333, 0.1667, 0.2189], ["N", 0.1667, 0.6667, 0.2324], ["N", 0.3333, 1.0, 0.2324], ["N", 0.1667, 0.1667, 0.2324], ["N", 0.3333, 0.5, 0.2324], ["N", 0.5, 0.8333, 0.2324], ["N", 0.5, 0.3333, 0.2324], ["N", 0.6667, 0.6667, 0.2324], ["N", 0.8333, 1.0, 0.2324], ["N", 0.6667, 0.1667, 0.2324], ["N", 0.8333, 0.5, 0.2324], ["N", 0.0, 0.8333, 0.2324], ["N", 1.0, 0.3333, 0.2324], ["H", 0.3333, 1.0, 0.2539], ["H", 0.1667, 0.1667, 0.2539], ["H", 0.3333, 0.5, 0.2539], ["H", 0.5, 0.8333, 0.2539], ["H", 0.6667, 0.6667, 0.2539], ["H", 0.6667, 0.1667, 0.2539], ["H", 0.8333, 0.5, 0.2539], ["H", 0.0, 0.8333, 0.2539], ["H", 1.0, 0.3333, 0.2539], ["O", 0.6827, 0.8251, 0.9607], ["O", 0.7982, 0.5417, 0.7885], ["Ti", 0.246, 0.1185, 0.8784], ["Ti", 0.0033, 0.1816, 0.6552], ["O", 0.0636, 0.3357, 0.7819], ["Zn", 0.6533, 0.4908, 0.9444], ["Zn", 0.4929, 0.1591, 0.6522], ["O", 0.2887, 0.7251, 0.7846], ["O", 0.5388, 0.3375, 0.7968], ["O", 0.2494, 0.3079, 0.7394], ["O", 0.0831, 0.8688, 0.7864], ["Zn", 0.0569, 0.9934, 0.8154], ["O", 0.0116, 0.5171, 0.9602], ["Ti", 0.556, 0.7852, 0.71], ["O", 0.2996, 0.513, 0.8223], ["Zn", 0.471, 0.7333, 0.7754], ["Ti", 0.164, 0.9996, 0.9359], ["Zn", 0.2547, 0.66, 0.826], ["O", 0.1336, 0.1144, 0.9119], ["O", 0.4598, 0.3272, 0.9124], ["O", 0.9965, 0.0179, 0.7481], ["O", 0.4983, 0.4998, 0.6315], ["O", 0.6475, 0.6051, 0.9104], ["O", 0.1717, 0.8478, 0.6305], ["Zn", 0.2881, 0.9027, 0.7822], ["O", 0.8267, 0.6454, 0.9618], ["Zn", 0.8471, 0.8272, 0.9479], ["O", 0.0041, 0.0121, 0.9611], ["Zn", 0.0181, 0.1833, 0.9406], ["O", 0.34, 0.9669, 0.6804], ["Zn", 0.3135, 0.3363, 0.6503], ["Zn", 0.8428, 0.8446, 0.6461], ["Zn", 0.1621, 0.5099, 0.6501], ["O", 0.2923, 0.0122, 0.9104], ["O", 0.3324, 0.1712, 0.6335], ["O", 0.1279, 0.4814, 0.7273], ["O", 0.6593, 0.1752, 0.912], ["O", 0.0693, 0.646, 0.8279], ["Ti", 0.9469, 0.3571, 0.7562], ["Zn", 0.9965, 0.6749, 0.6456], ["O", 0.1704, 0.9964, 0.711], ["Zn", 0.3616, 0.1752, 0.7896], ["O", 0.1395, 0.1775, 0.6735], ["O", 0.5128, 0.0101, 0.9611], ["Zn", 0.6036, 0.5216, 0.7765], ["O", 0.0228, 0.2671, 0.8497], ["O", 0.65, 0.5208, 0.7391], ["Zn", 0.7215, 0.867, 0.8018], ["O", 0.6502, 0.073, 0.844], ["O", 0.5942, 0.9208, 0.7877], ["O", 0.8429, 0.3921, 0.7238], ["O", 0.6383, 0.6998, 0.6935], ["O", 0.1841, 0.1816, 0.7954], ["Zn", 0.4918, 0.1698, 0.9036], ["O", 0.5373, 0.0936, 0.731], ["O", 0.3541, 0.5409, 0.8925], ["O", 0.6667, 0.8371, 0.6319], ["O", 0.0228, 0.5591, 0.7641], ["Ti", 0.9701, 0.5158, 0.8543], ["Zn", 0.4797, 0.5467, 0.8272], ["O", 0.8206, 0.1462, 0.6288], ["O", 0.5672, 0.5084, 0.8558], ["O", 0.9847, 0.8193, 0.9215], ["O", 0.8259, 0.6678, 0.6279], ["O", 0.3652, 0.8133, 0.8553], ["O", 0.8393, 0.1719, 0.96], ["O", 0.2976, 0.1429, 0.9614], ["Zn", 0.8176, 0.7016, 0.6971], ["O", 0.6693, 0.1587, 0.6722], ["O", 0.1814, 0.3415, 0.9609], ["O", 0.4234, 0.1242, 0.8648], ["O", 0.5239, 0.8536, 0.6764], ["Zn", 0.1601, 0.501, 0.9422], ["Zn", 0.8361, 0.6828, 0.8976], ["Zn", 0.6867, 0.2319, 0.7089], ["Zn", 0.579, 0.4227, 0.7062], ["O", 0.405, 0.6813, 0.7358], ["O", 0.986, 0.4973, 0.6287], ["Zn", 0.1546, 0.3229, 0.8177], ["Zn", 0.3487, 0.8384, 0.9427], ["Zn", 0.1329, 0.8091, 0.6943], ["O", 0.3385, 0.6647, 0.9614], ["O", 0.2835, 0.3037, 0.8702], ["O", 0.1469, 0.3298, 0.6288], ["O", 0.9776, 0.8251, 0.6715], ["Ti", 0.0863, 0.9171, 0.7449], ["O", 0.9833, 0.3272, 0.6714], ["O", 0.4691, 0.7998, 0.9126], ["O", 0.6627, 0.3256, 0.9609], ["O", 0.9024, 0.5843, 0.8781], ["O", 0.1408, 0.5327, 0.8688], ["O", 0.4046, 0.0357, 0.81], ["O", 0.8154, 0.3813, 0.8332], ["Ti", 0.1042, 0.2112, 0.7605], ["O", 0.9453, 0.2115, 0.7373], ["O", 0.997, 0.0204, 0.6292], ["Ti", 0.3695, 0.0711, 0.7138], ["Zn", 0.5142, 0.693, 0.9417], ["O", 0.8816, 0.9921, 0.8194], ["Ti", 0.3227, 0.7022, 0.89], ["O", 0.6587, 0.3257, 0.6303], ["Ti", 0.1554, 0.3734, 0.8781], ["O", 0.5133, 0.0004, 0.6305], ["O", 0.8353, 0.0271, 0.6755], ["Zn", 0.8277, 0.3228, 0.6458], ["O", 0.1938, 0.6847, 0.916], ["Ti", 0.4681, 0.0096, 0.8437], ["Zn", 0.0254, 0.6791, 0.9413], ["O", 0.4939, 0.5021, 0.9608], ["Zn", 0.1501, 0.0075, 0.6529], ["O", 0.1065, 0.6411, 0.6759], ["Ti", 0.6705, 0.0062, 0.6551], ["O", 0.3302, 0.6748, 0.6312], ["Zn", 0.9973, 0.4739, 0.6971], ["O", 0.944, 0.7473, 0.7307], ["O", 0.1344, 0.0149, 0.8525], ["O", 0.2136, 0.7965, 0.733], ["Zn", 0.2562, 0.4262, 0.71], ["O", 0.0721, 0.3354, 0.9113], ["Zn", 0.8742, 0.037, 0.7165], ["Zn", 0.4864, 0.6583, 0.6519], ["O", 0.7699, 0.2669, 0.7757], ["Zn", 0.9961, 0.6725, 0.7942], ["Zn", 0.3356, 0.8418, 0.6495], ["Zn", 0.8395, 0.5521, 0.7434], ["Ti", 0.6761, 0.1701, 0.9477], ["Zn", 0.34, 0.3222, 0.9452], ["O", 0.1826, 0.8516, 0.9609], ["O", 0.7406, 0.5103, 0.6819], ["Zn", 0.8372, 0.1186, 0.8397], ["Ti", 0.7185, 0.3629, 0.8015], ["O", 0.3232, 0.495, 0.6742], ["O", 0.6832, 0.9304, 0.7301], ["Zn", 0.629, 0.0473, 0.7592], ["O", 0.4566, 0.2383, 0.6946], ["Zn", 0.6673, 0.4994, 0.6452], ["Ti", 0.483, 0.474, 0.8884], ["O", 0.2981, 0.0508, 0.7556], ["O", 0.5848, 0.6656, 0.7952], ["Ti", 0.2122, 0.6511, 0.7478]]}, "structure_after_r2scan": {"lattice_angstrom": [[9.567, 5.524, 0.0], [-9.567, 5.524, 0.0], [0.0, 0.0, 47.457]], "sites_fractional": [["Ga", 0.9982, 0.4995, 0.5904], ["Ga", 0.1679, 0.8368, 0.5919], ["Ga", 1.0, 0.0016, 0.5909], ["Ga", 0.1636, 0.3314, 0.5906], ["Ga", 0.3326, 0.6682, 0.5924], ["Ga", 0.3339, 0.1686, 0.5926], ["Ga", 0.4981, 0.4985, 0.5921], ["Ga", 0.666, 0.8323, 0.5927], ["Ga", 0.5023, 0.9983, 0.5913], ["Ga", 0.6653, 0.3308, 0.5902], ["Ga", 0.8311, 0.6647, 0.5894], ["Ga", 0.832, 0.1623, 0.5899], ["N", 0.1667, 0.6686, 0.5783], ["N", 0.3362, 0.0024, 0.5786], ["N", 0.168, 0.1666, 0.5777], ["N", 0.3321, 0.5006, 0.5787], ["N", 0.5002, 0.8314, 0.5782], ["N", 0.4991, 0.3335, 0.578], ["N", 0.6632, 0.6658, 0.5779], ["N", 0.8313, 0.996, 0.5773], ["N", 0.6663, 0.1648, 0.5773], ["N", 0.8313, 0.4979, 0.5769], ["N", 0.0003, 0.8341, 0.5778], ["N", 0.9974, 0.3319, 0.5773], ["Ga", 0.1671, 0.6673, 0.5369], ["Ga", 0.3339, 0.0007, 0.5371], ["Ga", 0.1672, 0.1667, 0.5367], ["Ga", 0.3335, 0.5005, 0.5371], ["Ga", 0.5003, 0.833, 0.5369], ["Ga", 0.4995, 0.3334, 0.5368], ["Ga", 0.6657, 0.6668, 0.5368], ["Ga", 0.8328, 0.9989, 0.5365], ["Ga", 0.6665, 0.1663, 0.5364], ["Ga", 0.8331, 0.4996, 0.5361], ["Ga", 0.0005, 0.8338, 0.5367], ["Ga", 0.9997, 0.3332, 0.5364], ["N", 0.0, 0.5, 0.523], ["N", 0.1667, 0.8333, 0.523], ["N", 0.0, 0.0, 0.523], ["N", 0.1667, 0.3333, 0.523], ["N", 0.3333, 0.6667, 0.523], ["N", 0.3333, 0.1667, 0.523], ["N", 0.5, 0.5, 0.523], ["N", 0.6667, 0.8333, 0.523], ["N", 0.5, 0.0, 0.523], ["N", 0.6667, 0.3333, 0.523], ["N", 0.8333, 0.6667, 0.523], ["N", 0.8333, 0.1667, 0.523], ["Ga", 0.0, 0.5, 0.4818], ["Ga", 0.1667, 0.8333, 0.4818], ["Ga", 0.0, 0.0, 0.4818], ["Ga", 0.1667, 0.3333, 0.4818], ["Ga", 0.3333, 0.6667, 0.4818], ["Ga", 0.3333, 0.1667, 0.4818], ["Ga", 0.5, 0.5, 0.4818], ["Ga", 0.6667, 0.8333, 0.4818], ["Ga", 0.5, 0.0, 0.4818], ["Ga", 0.6667, 0.3333, 0.4818], ["Ga", 0.8333, 0.6667, 0.4818], ["Ga", 0.8333, 0.1667, 0.4818], ["N", 0.1667, 0.6667, 0.4683], ["N", 0.3333, 1.0, 0.4683], ["N", 0.1667, 0.1667, 0.4683], ["N", 0.3333, 0.5, 0.4683], ["N", 0.5, 0.8333, 0.4683], ["N", 0.5, 0.3333, 0.4683], ["N", 0.6667, 0.6667, 0.4683], ["N", 0.8333, 1.0, 0.4683], ["N", 0.6667, 0.1667, 0.4683], ["N", 0.8333, 0.5, 0.4683], ["N", 0.0, 0.8333, 0.4683], ["N", 1.0, 0.3333, 0.4683], ["Ga", 0.1667, 0.6667, 0.427], ["Ga", 0.3333, 1.0, 0.427], ["Ga", 0.1667, 0.1667, 0.427], ["Ga", 0.3333, 0.5, 0.427], ["Ga", 0.5, 0.8333, 0.427], ["Ga", 0.5, 0.3333, 0.427], ["Ga", 0.6667, 0.6667, 0.427], ["Ga", 0.8333, 1.0, 0.427], ["Ga", 0.6667, 0.1667, 0.427], ["Ga", 0.8333, 0.5, 0.427], ["Ga", 0.0, 0.8333, 0.427], ["Ga", 1.0, 0.3333, 0.427], ["N", 0.0, 0.5, 0.4136], ["N", 0.1667, 0.8333, 0.4136], ["N", 0.0, 0.0, 0.4136], ["N", 0.1667, 0.3333, 0.4136], ["N", 0.3333, 0.6667, 0.4136], ["N", 0.3333, 0.1667, 0.4136], ["N", 0.5, 0.5, 0.4136], ["N", 0.6667, 0.8333, 0.4136], ["N", 0.5, 0.0, 0.4136], ["N", 0.6667, 0.3333, 0.4136], ["N", 0.8333, 0.6667, 0.4136], ["N", 0.8333, 0.1667, 0.4136], ["Ga", 0.0, 0.5, 0.3723], ["Ga", 0.1667, 0.8333, 0.3723], ["Ga", 0.0, 0.0, 0.3723], ["Ga", 0.1667, 0.3333, 0.3723], ["Ga", 0.3333, 0.6667, 0.3723], ["Ga", 0.3333, 0.1667, 0.3723], ["Ga", 0.5, 0.5, 0.3723], ["Ga", 0.6667, 0.8333, 0.3723], ["Ga", 0.5, 0.0, 0.3723], ["Ga", 0.6667, 0.3333, 0.3723], ["Ga", 0.8333, 0.6667, 0.3723], ["Ga", 0.8333, 0.1667, 0.3723], ["N", 0.1667, 0.6667, 0.3588], ["N", 0.3333, 1.0, 0.3588], ["N", 0.1667, 0.1667, 0.3588], ["N", 0.3333, 0.5, 0.3588], ["N", 0.5, 0.8333, 0.3588], ["N", 0.5, 0.3333, 0.3588], ["N", 0.6667, 0.6667, 0.3588], ["N", 0.8333, 1.0, 0.3588], ["N", 0.6667, 0.1667, 0.3588], ["N", 0.8333, 0.5, 0.3588], ["N", 0.0, 0.8333, 0.3588], ["N", 1.0, 0.3333, 0.3588], ["H", 0.3333, 1.0, 0.3373], ["H", 0.1667, 0.1667, 0.3373], ["H", 0.3333, 0.5, 0.3373], ["H", 0.5, 0.8333, 0.3373], ["H", 0.6667, 0.6667, 0.3373], ["H", 0.6667, 0.1667, 0.3373], ["H", 0.8333, 0.5, 0.3373], ["H", 0.0, 0.8333, 0.3373], ["H", 1.0, 0.3333, 0.3373], ["Ga", 0.0012, 0.5025, 0.9984], ["Ga", 0.1687, 0.8354, 0.9999], ["Ga", 0.0028, 0.0039, 0.0004], ["Ga", 0.1704, 0.3355, 0.0002], ["Ga", 0.3346, 0.6659, 0.9998], ["Ga", 0.3306, 0.163, 1.0], ["Ga", 0.4996, 0.5025, 0.0004], ["Ga", 0.6694, 0.8338, 0.9993], ["Ga", 0.501, 0.9995, 0.0008], ["Ga", 0.6672, 0.3345, 0.0006], ["Ga", 0.8316, 0.6618, 0.0002], ["Ga", 0.8388, 0.168, 0.9997], ["N", 0.1686, 0.6688, 0.0132], ["N", 0.3354, 0.0005, 0.0138], ["N", 0.168, 0.1685, 0.0142], ["N", 0.3342, 0.5012, 0.0141], ["N", 0.5023, 0.8334, 0.0131], ["N", 0.4985, 0.3323, 0.0128], ["N", 0.6676, 0.6665, 0.0138], ["N", 0.8347, 0.0011, 0.0135], ["N", 0.6699, 0.1675, 0.013], ["N", 0.8344, 0.4981, 0.0137], ["N", 0.9997, 0.8331, 0.0128], ["N", 0.0028, 0.3361, 0.0127], ["Ga", 0.1669, 0.6668, 0.0542], ["Ga", 0.3334, 0.0, 0.0548], ["Ga", 0.1668, 0.1672, 0.0549], ["Ga", 0.3334, 0.5002, 0.0548], ["Ga", 0.5004, 0.833, 0.0544], ["Ga", 0.4995, 0.3332, 0.0543], ["Ga", 0.6669, 0.6668, 0.0546], ["Ga", 0.8333, 0.0, 0.0545], ["Ga", 0.6675, 0.1669, 0.0545], ["Ga", 0.834, 0.5, 0.0546], ["Ga", 0.9999, 0.8332, 0.0543], ["Ga", 0.0005, 0.3341, 0.0541], ["N", 0.0, 0.5, 0.0682], ["N", 0.1667, 0.8333, 0.0682], ["N", 0.0, 0.0, 0.0682], ["N", 0.1667, 0.3333, 0.0682], ["N", 0.3333, 0.6667, 0.0682], ["N", 0.3333, 0.1667, 0.0682], ["N", 0.5, 0.5, 0.0682], ["N", 0.6667, 0.8333, 0.0682], ["N", 0.5, 0.0, 0.0682], ["N", 0.6667, 0.3333, 0.0682], ["N", 0.8333, 0.6667, 0.0682], ["N", 0.8333, 0.1667, 0.0682], ["Ga", 0.0, 0.5, 0.1095], ["Ga", 0.1667, 0.8333, 0.1095], ["Ga", 0.0, 0.0, 0.1095], ["Ga", 0.1667, 0.3333, 0.1095], ["Ga", 0.3333, 0.6667, 0.1095], ["Ga", 0.3333, 0.1667, 0.1095], ["Ga", 0.5, 0.5, 0.1095], ["Ga", 0.6667, 0.8333, 0.1095], ["Ga", 0.5, 0.0, 0.1095], ["Ga", 0.6667, 0.3333, 0.1095], ["Ga", 0.8333, 0.6667, 0.1095], ["Ga", 0.8333, 0.1667, 0.1095], ["N", 0.1667, 0.6667, 0.1229], ["N", 0.3333, 1.0, 0.1229], ["N", 0.1667, 0.1667, 0.1229], ["N", 0.3333, 0.5, 0.1229], ["N", 0.5, 0.8333, 0.1229], ["N", 0.5, 0.3333, 0.1229], ["N", 0.6667, 0.6667, 0.1229], ["N", 0.8333, 1.0, 0.1229], ["N", 0.6667, 0.1667, 0.1229], ["N", 0.8333, 0.5, 0.1229], ["N", 0.0, 0.8333, 0.1229], ["N", 1.0, 0.3333, 0.1229], ["Ga", 0.1667, 0.6667, 0.1642], ["Ga", 0.3333, 1.0, 0.1642], ["Ga", 0.1667, 0.1667, 0.1642], ["Ga", 0.3333, 0.5, 0.1642], ["Ga", 0.5, 0.8333, 0.1642], ["Ga", 0.5, 0.3333, 0.1642], ["Ga", 0.6667, 0.6667, 0.1642], ["Ga", 0.8333, 1.0, 0.1642], ["Ga", 0.6667, 0.1667, 0.1642], ["Ga", 0.8333, 0.5, 0.1642], ["Ga", 0.0, 0.8333, 0.1642], ["Ga", 1.0, 0.3333, 0.1642], ["N", 0.0, 0.5, 0.1777], ["N", 0.1667, 0.8333, 0.1777], ["N", 0.0, 0.0, 0.1777], ["N", 0.1667, 0.3333, 0.1777], ["N", 0.3333, 0.6667, 0.1777], ["N", 0.3333, 0.1667, 0.1777], ["N", 0.5, 0.5, 0.1777], ["N", 0.6667, 0.8333, 0.1777], ["N", 0.5, 0.0, 0.1777], ["N", 0.6667, 0.3333, 0.1777], ["N", 0.8333, 0.6667, 0.1777], ["N", 0.8333, 0.1667, 0.1777], ["Ga", 0.0, 0.5, 0.2189], ["Ga", 0.1667, 0.8333, 0.2189], ["Ga", 0.0, 0.0, 0.2189], ["Ga", 0.1667, 0.3333, 0.2189], ["Ga", 0.3333, 0.6667, 0.2189], ["Ga", 0.3333, 0.1667, 0.2189], ["Ga", 0.5, 0.5, 0.2189], ["Ga", 0.6667, 0.8333, 0.2189], ["Ga", 0.5, 0.0, 0.2189], ["Ga", 0.6667, 0.3333, 0.2189], ["Ga", 0.8333, 0.6667, 0.2189], ["Ga", 0.8333, 0.1667, 0.2189], ["N", 0.1667, 0.6667, 0.2324], ["N", 0.3333, 1.0, 0.2324], ["N", 0.1667, 0.1667, 0.2324], ["N", 0.3333, 0.5, 0.2324], ["N", 0.5, 0.8333, 0.2324], ["N", 0.5, 0.3333, 0.2324], ["N", 0.6667, 0.6667, 0.2324], ["N", 0.8333, 1.0, 0.2324], ["N", 0.6667, 0.1667, 0.2324], ["N", 0.8333, 0.5, 0.2324], ["N", 0.0, 0.8333, 0.2324], ["N", 1.0, 0.3333, 0.2324], ["H", 0.3333, 1.0, 0.2539], ["H", 0.1667, 0.1667, 0.2539], ["H", 0.3333, 0.5, 0.2539], ["H", 0.5, 0.8333, 0.2539], ["H", 0.6667, 0.6667, 0.2539], ["H", 0.6667, 0.1667, 0.2539], ["H", 0.8333, 0.5, 0.2539], ["H", 0.0, 0.8333, 0.2539], ["H", 1.0, 0.3333, 0.2539], ["O", 0.6824, 0.8273, 0.9608], ["O", 0.8022, 0.5681, 0.7892], ["Ti", 0.2408, 0.1224, 0.8792], ["Ti", 0.0047, 0.1796, 0.6555], ["O", 0.0624, 0.3448, 0.7824], ["Zn", 0.6472, 0.4881, 0.9439], ["Zn", 0.4953, 0.151, 0.6489], ["O", 0.3006, 0.743, 0.7853], ["O", 0.5411, 0.3639, 0.7963], ["O", 0.2485, 0.3174, 0.7409], ["O", 0.0935, 0.886, 0.7869], ["Zn", 0.0597, 0.0083, 0.8155], ["O", 0.0132, 0.5205, 0.96], ["Ti", 0.5531, 0.7651, 0.7091], ["O", 0.3016, 0.5265, 0.8244], ["Zn", 0.4818, 0.7622, 0.772], ["Ti", 0.163, 0.0008, 0.9364], ["Zn", 0.2557, 0.6734, 0.8263], ["O", 0.1303, 0.1175, 0.9123], ["O", 0.4722, 0.3419, 0.9132], ["O", 0.003, 0.0288, 0.7489], ["O", 0.4984, 0.4935, 0.6318], ["O", 0.6365, 0.6194, 0.9108], ["O", 0.1711, 0.8491, 0.6312], ["Zn", 0.2961, 0.9197, 0.7816], ["O", 0.8231, 0.6434, 0.9611], ["Zn", 0.8471, 0.8292, 0.9484], ["O", 0.0044, 0.0134, 0.9613], ["Zn", 0.0168, 0.1851, 0.9403], ["O", 0.3576, 0.0058, 0.6773], ["Zn", 0.3194, 0.3292, 0.654], ["Zn", 0.8425, 0.8378, 0.6465], ["Zn", 0.1679, 0.5034, 0.6494], ["O", 0.2912, 0.0209, 0.9098], ["O", 0.3379, 0.1746, 0.6322], ["O", 0.1279, 0.4858, 0.7295], ["O", 0.655, 0.173, 0.9118], ["O", 0.0725, 0.6654, 0.8295], ["Ti", 0.9473, 0.3651, 0.7558], ["Zn", 0.9986, 0.6745, 0.6463], ["O", 0.1679, 0.9938, 0.7103], ["Zn", 0.3685, 0.1956, 0.7881], ["O", 0.1379, 0.1669, 0.6728], ["O", 0.5112, 0.0098, 0.9613], ["Zn", 0.6173, 0.5593, 0.7752], ["O", 0.0271, 0.2742, 0.8499], ["O", 0.6572, 0.5332, 0.7383], ["Zn", 0.7318, 0.9153, 0.7951], ["O", 0.6505, 0.0794, 0.8424], ["O", 0.6056, 0.958, 0.7778], ["O", 0.8613, 0.4133, 0.7241], ["O", 0.6066, 0.6526, 0.6897], ["O", 0.1889, 0.1958, 0.796], ["Zn", 0.493, 0.1792, 0.9034], ["O", 0.5484, 0.1547, 0.727], ["O", 0.351, 0.5498, 0.8917], ["O", 0.6685, 0.8334, 0.6327], ["O", 0.0274, 0.5703, 0.7669], ["Ti", 0.9696, 0.5333, 0.8553], ["Zn", 0.4889, 0.575, 0.8258], ["O", 0.8266, 0.1464, 0.629], ["O", 0.5655, 0.5257, 0.8554], ["O", 0.984, 0.8237, 0.9213], ["O", 0.8243, 0.6583, 0.6282], ["O", 0.3661, 0.8267, 0.855], ["O", 0.8378, 0.172, 0.9597], ["O", 0.2977, 0.1448, 0.9614], ["Zn", 0.802, 0.6806, 0.6994], ["O", 0.6771, 0.1656, 0.6724], ["O", 0.1802, 0.3414, 0.9609], ["O", 0.4233, 0.1337, 0.8647], ["O", 0.5327, 0.8596, 0.6788], ["Zn", 0.1612, 0.5029, 0.9422], ["Zn", 0.8257, 0.6913, 0.8986], ["Zn", 0.6926, 0.2976, 0.7024], ["Zn", 0.5486, 0.4536, 0.7055], ["O", 0.4018, 0.6764, 0.7351], ["O", 0.9919, 0.4993, 0.6294], ["Zn", 0.1584, 0.3388, 0.8176], ["Zn", 0.3501, 0.8385, 0.9433], ["Zn", 0.1124, 0.8023, 0.6976], ["O", 0.3413, 0.6653, 0.9608], ["O", 0.2868, 0.3119, 0.8724], ["O", 0.1497, 0.3253, 0.6292], ["O", 0.9539, 0.7986, 0.6736], ["Ti", 0.0908, 0.9272, 0.7455], ["O", 0.9917, 0.3314, 0.6718], ["O", 0.4708, 0.806, 0.912], ["O", 0.6618, 0.3238, 0.9609], ["O", 0.897, 0.5932, 0.8801], ["O", 0.135, 0.5402, 0.8691], ["O", 0.4158, 0.0559, 0.8088], ["O", 0.8161, 0.4004, 0.8338], ["Ti", 0.1038, 0.2197, 0.7619], ["O", 0.9347, 0.2107, 0.7391], ["O", 0.9986, 0.0117, 0.6298], ["Ti", 0.3698, 0.1049, 0.711], ["Zn", 0.52, 0.6941, 0.94], ["O", 0.8861, 0.0126, 0.8168], ["Ti", 0.3232, 0.7133, 0.8898], ["O", 0.6622, 0.3208, 0.6295], ["Ti", 0.1558, 0.3834, 0.8783], ["O", 0.5155, 0.9932, 0.6306], ["O", 0.8379, 0.0314, 0.6762], ["Zn", 0.8339, 0.3221, 0.6457], ["O", 0.1954, 0.6937, 0.916], ["Ti", 0.4694, 0.0225, 0.8433], ["Zn", 0.0234, 0.6803, 0.9405], ["O", 0.4926, 0.5017, 0.9613], ["Zn", 0.1642, 0.0132, 0.6519], ["O", 0.1221, 0.658, 0.6766], ["Ti", 0.6734, 0.0115, 0.6568], ["O", 0.3335, 0.6753, 0.632], ["Zn", 0.015, 0.4838, 0.6967], ["O", 0.9468, 0.7545, 0.7318], ["O", 0.128, 0.0214, 0.8532], ["O", 0.2125, 0.7996, 0.7345], ["Zn", 0.2648, 0.4433, 0.7123], ["O", 0.0735, 0.3424, 0.9114], ["Zn", 0.8716, 0.0394, 0.7176], ["Zn", 0.4892, 0.6517, 0.6515], ["O", 0.7681, 0.2943, 0.7759], ["Zn", 0.001, 0.6903, 0.7954], ["Zn", 0.3312, 0.8392, 0.6521], ["Zn", 0.8453, 0.5598, 0.7452], ["Ti", 0.6736, 0.1689, 0.9477], ["Zn", 0.3399, 0.3242, 0.9452], ["O", 0.1809, 0.8542, 0.9607], ["O", 0.7185, 0.475, 0.6838], ["Zn", 0.841, 0.1339, 0.8393], ["Ti", 0.719, 0.3892, 0.8022], ["O", 0.3189, 0.4919, 0.6749], ["O", 0.699, 0.8794, 0.7283], ["Zn", 0.6191, 0.1092, 0.7588], ["O", 0.4169, 0.2697, 0.6943], ["Zn", 0.6665, 0.4901, 0.6456], ["Ti", 0.4778, 0.481, 0.8876], ["O", 0.3028, 0.0661, 0.7546], ["O", 0.5912, 0.698, 0.7942], ["Ti", 0.2091, 0.6559, 0.7502]]}, "definitions": "The barrier for holes is the channel's valence edge less the insulator's, and that for electrons is the insulator's conduction edge less the channel's. By our own rule, the glass's valence edge passes over one filled level for every 20 anions, which in oxides usually puts it 0.2 to 0.7 eV under the highest, and with nitrogen can put it further. Its conduction edge passes over up to as many empty levels that are spread over fewer than ten atoms.", "run_times": ["r²SCAN and HSE06 on the channel's crystal (4 atoms): 11 s on 16 vCPUs (Intel Xeon).", "melt, quench and vibrations of the glass with PET-MAD, 6 runs (124 atoms): 2,600 to 3,142 s each on 4 vCPUs (AMD EPYC).", "r²SCAN relaxation of the glass in the DFT code, 6 runs (124 atoms): 195 to 1,601 s each on 16 vCPUs (AMD EPYC, Intel Xeon).", "levels of the glass in the DFT code, once with HSE06 and twice with dielectric-dependent PBE0, 6 runs (124 atoms): 443 to 730 s each on 16 vCPUs (AMD EPYC, Intel Xeon).", "melt and quench of the insulator on the channel with PET-MAD, 10 runs (308 atoms): 1,702 to 4,162 s each on 16 vCPUs (AMD EPYC).", "r²SCAN relaxation of the stack in the DFT code, 10 runs (398 atoms): 483 to 1,217 s each on 16 vCPUs (AMD EPYC, Intel Xeon)."]}